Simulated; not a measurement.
{"formula": "Cs2NaAlSb2", "space_group": "Ibam", "property": "band gap", "method": {"name": "HSE06, without phonons or spin–orbit coupling, but for the values that name the coupling", "program": "dft", "known_error": "In our tests on 150 semiconductors to which it gave 1 to 4 eV, HSE06 missed the measured gap by 0.3 eV on average, and was up to about 1 eV too narrow in ionic ones."}, "notes": ["HSE06's band edges were sought on its k-mesh, at points where the ground state's bands lie at or near their edges, and where its own levels pointed to a narrower gap. So a place that symmetry doesn't fix is usually taken from those bands, and is only rough.", "The change that spin–orbit coupling makes to the gap is from HSE06 made self-consistent with it.", "In our tests on 16 gaps under 4 eV, HSE06 with the coupling was 0.2 eV narrower than measured on average, and it can be 1 eV narrower in an ionic crystal.", "Coordinates of k are in the reciprocal axes of the conventional cell."], "values": {"band_gap_eV": 1.77, "gap_type": "indirect", "valence_top_at": "near k = (0.33, 0, 0)", "conduction_bottom_at": "Γ", "least_direct_gap_eV": 1.87, "least_direct_gap_at": "Γ", "band_gap_with_spin_orbit_eV": 1.6, "least_direct_gap_with_spin_orbit_eV": 1.68}, "structure": {"cell": {"a": 7.302, "b": 16.912, "c": 7.082}, "sites": [["Cs", "8j", 0.2282, 0.173, 0], ["Na", "4a", 0, 0, 0.25], ["Al", "4b", 0.5, 0, 0.25], ["Sb", "8j", 0.2047, 0.4121, 0]], "relaxed_in": "r²SCAN+rVV10", "starting_structure": "a calculated one, made by putting other elements into a structure from the Materials Project or the Crystallography Open Database and relaxing it with the learned potential PET-OMat"}, "ground_state": {"method": "r²SCAN+rVV10", "program": "dft", "energy_above_hull_meV_per_atom": 0, "band_gap_eV": 1.47, "band_gap_with_spin_orbit_eV": 1.36, "magnetic_order": "none"}, "notes_on_the_results": {"notes": ["At their nearest, the two edges' k-points lie 0.29 Å⁻¹ apart."]}, "run_times": {"this_property": ["HSE06 single point with band energies, 2 runs (12 atoms): 12 s (9 k-points, bands at 2 k-points) and 30 s (32 k-points, bands at 9 k-points) on 16 vCPUs (Intel Xeon).", "HSE06+SOC single point with band energies (12 atoms, 9 k-points, bands at 2 k-points): 1.7 min on 16 vCPUs (Intel Xeon).", "Together these used 38 vCPU-minutes."]}}